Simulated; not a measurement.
{"formula": "CaLaPd5Ga2", "space_group": "P4/mmm", "property": "electric field gradients and quadrupole couplings", "method": {"name": "r²SCAN", "program": "our DFT code", "known_error": "In our tests on 74 crystals, 83 quadrupole couplings of various elements lay typically 10% from the measured ones, and within 25% four times in five, though small ones can be far off."}, "notes": ["The gradients are for atoms at rest. Vzz is the tensor's principal value of largest size. A coupling is the size of eQVzz/h, for the isotope's tabulated quadrupole moment Q (Stone, IAEA, INDC(NDS)-0833, 2021). A site's number counts its element's sites in the structure's order."], "caution": "Some of these results are doubtful; see the notes after them.", "structure": {"cell": {"a": 4.242, "c": 9.35}, "sites": [["Ca", "1a", 0, 0, 0], ["La", "1b", 0, 0, 0.5], ["Pd", "1d", 0.5, 0.5, 0.5], ["Pd", "4i", 0, 0.5, 0.273], ["Ga", "2h", 0.5, 0.5, 0.1364]], "relaxed_in": "r²SCAN", "starting_structure": "a calculated one from the Alexandria database"}, "values": {"sites": {"Ca": {"Vzz_1e21_V_per_m2": -2.34, "asymmetry": 0.0, "isotope": "43Ca", "quadrupole_coupling_size_MHz": 2.3, "highest_NQR_line_MHz": 0.494}, "La": {"Vzz_1e21_V_per_m2": -3.83, "asymmetry": 0.0, "isotope": "139La", "quadrupole_coupling_size_MHz": 19.1, "highest_NQR_line_MHz": 4.09}, "Pd1": {"Vzz_1e21_V_per_m2": -13.0, "asymmetry": 0.0, "isotope": "105Pd", "quadrupole_coupling_size_MHz": 207, "highest_NQR_line_MHz": 62.2}, "Pd2": {"Vzz_1e21_V_per_m2": -4.73, "asymmetry": 0.93, "isotope": "105Pd", "quadrupole_coupling_size_MHz": 75.6, "highest_NQR_line_MHz": 20.2}, "Ga": {"Vzz_1e21_V_per_m2": -0.74, "asymmetry": 0.0, "Vzz_axis": "along c (towards a neighbouring Ga)", "isotope": "69Ga", "quadrupole_coupling_size_MHz": 3.04, "highest_NQR_line_MHz": 1.52}}}, "ground_state": {"method": "r²SCAN", "program": "our DFT code", "energy_above_hull_meV_per_atom": 46, "magnetic_order": "none"}, "notes_on_the_results": {"notes": ["At Ga, a coarser mesh of k-points changes the gradient by 13%.", "By Löwdin's projections, Ga's p orbital along the axis of Vzz holds 0.83 electrons, and the two across it 0.81 each on average. These counts move charge from anions to cations, so they compare only between sites with like neighbours, and to about 0.03 electron. In our tests an imbalance of under 0.2 electron followed the gradient poorly.", "The gradient at Pd1 and Pd2 is what is left of large parts that cancel. In our repeats of gradients over 0.3 × 10²¹ V/m² that passed our other checks, our DFT code's and VASP's sizes differed by over a quarter at 3 of 36 sites of Pd and 12 of 55 of Pt.", "At Ca, La, Pd1 and Pd2, a coarser mesh of k-points may change the gradient by up to a quarter, or by 0.04 × 10²¹ V/m² where it is small.", "Where the asymmetry is near 1, Vzz's sign and axis say little."]}, "run_times": {"this_property": ["Our DFT code, r²SCAN single point with electric field gradients (9 atoms, 2,352 k-points): 17 s on 16 vCPUs (AMD EPYC).", "Our DFT code, r²SCAN single point with electric field gradients (9 atoms, 1,152 k-points): 41 s on 4 vCPUs (AMD EPYC).", "Our DFT code, r²SCAN single point (9 atoms, 576 k-points): 33 s on 4 vCPUs (AMD EPYC).", "Together these used 9.5 vCPU-minutes."]}}